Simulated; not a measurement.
{"material": "amorphous SiO₂/largely crystalline HfO₂ with an oxide layer of 50% La and 50% Zr", "family": "dipole layers between amorphous silica and largely crystalline hafnia", "design": {"dopant": "Zr", "codopant": "La", "share": 50}, "added_cations_1e14_per_cm2": {"La": 3.63, "Zr": 3.63}, "method": "Learned potentials made this structure. NEP89 quenched the two films, and PET-MAD relaxed them, and then, with every mass set to 25 u, melted the middle of the stack at 5000 K, held it at 3200 K for 4.5 ps, cooled it to 1400 K in 9 ps and then to 100 K, and relaxed it. r²SCAN at 500 eV (PAW, Γ point, dipole correction) then relaxed it for up to 12 steps, towards 0.12 eV/Å. Atoms tagged 0 stayed where the potentials put them, and those tagged 2 moved as one body. The undoped stacks' and crystalline oxides' values were calculated beforehand in the DFT code, with the same PAW files. A threshold shift is the vacuum step of a blank, which is the same stack with a layer of HfO₂, less this stack's.", "check_against_measurements": "This method missed its check: for six elements, differences between mean shifts were 0.32 V off, where 0.25 was allowed and predicting no change gives 0.44. That supports a large change's direction, and not its size. The other quantities are unchecked. No measured shift was compared for Zr.", "limits": "There is no silicon channel, gate metal or fixed charge, and the layer was put at the interface by hand. The potentials have no explicit long-range electrostatics. PET-MAD's energies favour large dipoles more than r²SCAN's do, so it probably exaggerates differences between layers. The slab's free faces can set its gap. The melt's height is fixed by an assumed volume for each oxide, which the added thickness mostly repeats.", "note": "This is one small glass. Its step scatters from glass to glass by 0.6 to 1.2 V, depending on the layer, so only the mean of many is a prediction. A state's shares are as the DFT code divides it among the atoms, and another division would give other shares.", "zero_of_the_shifts": "The blank only adds HfO₂ to HfO₂, which should shift nothing, yet its vacuum step lies 0.26 ± 0.05 V from that of the stack with no layer, for an unknown cause. So the zero of these shifts is unsure by about that much, and those from the blank were mostly more negative than the measured ones.", "threshold_shift_of_all_cells_V": {"mean": -0.437, "standard_error": 0.067, "cells": 128, "mean_from_the_stack_with_no_layer": -0.173}, "r2SCAN": {"vacuum_step_hafnia_less_silica_eV": -1.402, "slab_gap_eV": 4.246, "highest_filled_state_shares": {"Si": 0.0, "O": 0.92, "Hf": 0.01, "La": 0.04, "Zr": 0.03}, "lowest_empty_state_shares": {"Si": 0.0, "O": 0.36, "Hf": 0.1, "La": 0.18, "Zr": 0.36}, "threshold_shift_V": -0.225, "largest_force_left_eV_per_angstrom": 0.095, "dopants": {"La": {"effective_coordination_number": 4.8, "oxygen_bond_angstrom": 2.388, "share_of_its_oxygens_on_Si": 0.47, "share_of_its_oxygens_on_Hf": 0.53}, "Zr": {"effective_coordination_number": 5.17, "oxygen_bond_angstrom": 2.072, "share_of_its_oxygens_on_Si": 0.16, "share_of_its_oxygens_on_Hf": 0.63}}, "Si_O_Si_bridges": 42, "oxygens_on_one_Si": 12, "O_O_bonds": 0}, "structure_from_the_learned_potentials": {"cell_angstrom": [10.5, 10.5, 29.0], "elements": "Si Si O O Si O O Si O Si Si Si O O O O Si Si O O O O Si O O O O O Si O Si O O O O O Si O Si O Si O O O O O O O O O Si O Si Si Si Si O Si O O O O O Si Si O O O O O O Si O O O O O O Hf O O O O O Hf O O Hf O Hf O O Hf O O O Hf Hf O Hf Hf O O Hf O O O O Hf Hf O Hf Hf Hf O O O O Hf O O O O O O O Hf O Hf Hf O O Hf O O O O Hf Hf Hf O Hf O O La O O Zr Zr O O La O O O La Zr Zr La O O O O O O O", "tags": "1001111011100101110100101010010110101001110001111110100011100001001110101122122121122222211111211212222112122221212111122211111121222121212111221111111111111111111111", "positions_angstrom": [[6.61, 3.309, 13.111], [10.06, 7.42, 6.11], [2.42, 7.739, 7.248], [3.284, 8.09, 9.598], [10.028, 7.646, 15.517], [0.718, 3.364, 9.355], [6.419, 5.621, 9.996], [6.4, 3.985, 6.656], [7.719, 4.265, 13.832], [2.556, 1.22, 11.843], [5.282, 10.304, 12.243], [7.18, 6.887, 5.803], [9.618, 8.591, 7.161], [4.12, 0.968, 12.268], [2.889, 2.609, 8.172], [0.885, 9.312, 9.662], [0.716, 3.28, 10.987], [7.721, 4.874, 9.35], [6.654, 5.325, 5.713], [0.246, 4.775, 11.36], [2.307, 5.9, 5.452], [6.117, 7.909, 5.073], [5.134, 5.067, 10.853], [0.992, 3.598, 6.646], [4.199, 4.264, 9.808], [8.722, 7.001, 5.244], [0.926, 6.738, 9.71], [6.251, 1.048, 8.22], [8.091, 9.01, 7.526], [5.701, 4.11, 12.029], [3.432, 8.661, 8.098], [2.31, 0.847, 10.292], [8.59, 8.297, 15.083], [0.709, 1.144, 8.093], [8.078, 3.695, 10.381], [4.889, 4.062, 7.225], [10.224, 6.109, 10.572], [2.571, 5.163, 7.926], [4.986, 8.916, 5.698], [7.487, 2.142, 12.36], [1.597, 0.131, 9.044], [8.216, 1.158, 10.003], [0.806, 8.001, 5.205], [0.138, 6.085, 6.87], [6.625, 2.439, 6.075], [4.592, 8.845, 12.135], [6.014, 0.017, 10.786], [9.874, 7.009, 11.884], [10.027, 2.276, 11.48], [8.974, 5.89, 9.542], [1.76, 8.032, 10.221], [2.778, 10.134, 8.091], [8.467, 2.305, 11.08], [1.266, 2.675, 7.981], [3.678, 4.028, 8.292], [6.469, 0.862, 6.595], [4.342, 6.276, 11.562], [4.497, 7.373, 12.769], [6.238, 10.214, 13.577], [7.447, 4.266, 7.855], [7.717, 10.283, 6.539], [4.834, 8.659, 7.304], [3.55, 8.438, 5.011], [6.957, 0.287, 9.514], [1.484, 5.181, 6.701], [7.299, 7.582, 7.289], [2.065, 2.817, 11.787], [7.663, 9.411, 9.02], [8.769, 0.582, 15.39], [5.354, 0.035, 5.67], [1.91, 7.942, 11.802], [2.321, 7.546, 5.633], [10.425, 9.84, 18.302], [6.2, 8.238, 16.404], [3.52, 4.435, 23.938], [5.965, 7.929, 23.986], [7.638, 7.994, 20.273], [6.285, 6.177, 22.174], [7.402, 0.929, 22.453], [2.179, 6.226, 18.392], [3.564, 6.174, 21.977], [10.171, 0.957, 20.247], [2.388, 7.966, 20.3], [8.819, 9.677, 21.977], [7.402, 4.428, 22.46], [8.773, 7.93, 23.934], [3.519, 0.93, 23.929], [2.154, 7.926, 22.455], [5.96, 0.925, 23.978], [1.222, 4.299, 18.46], [6.215, 0.968, 16.435], [5.07, 2.628, 18.136], [9.002, 9.7, 19.804], [7.678, 9.721, 18.268], [8.767, 0.931, 23.93], [3.626, 4.337, 15.927], [1.131, 8.074, 18.537], [10.067, 6.177, 23.562], [10.145, 7.807, 19.857], [2.154, 4.428, 22.46], [4.818, 9.675, 23.557], [6.284, 2.679, 22.171], [1.039, 9.678, 22.175], [6.361, 4.472, 18.464], [2.406, 2.615, 18.384], [5.964, 4.424, 23.989], [10.36, 2.507, 18.223], [8.812, 2.682, 21.977], [4.816, 6.176, 23.565], [2.15, 0.929, 22.458], [3.563, 2.685, 21.979], [8.84, 6.213, 19.902], [7.405, 7.927, 22.459], [3.81, 2.707, 19.866], [1.034, 6.177, 22.168], [7.673, 0.955, 20.231], [4.913, 4.46, 19.934], [10.114, 4.642, 19.621], [9.009, 2.693, 19.813], [8.771, 4.435, 23.935], [3.566, 9.675, 21.973], [1.033, 2.678, 22.168], [2.428, 0.914, 20.359], [5.161, 9.732, 18.366], [2.41, 4.411, 20.298], [10.074, 6.293, 14.585], [1.323, 6.941, 13.397], [5.871, 6.975, 13.572], [10.066, 9.676, 23.564], [3.709, 6.201, 19.807], [0.715, 7.925, 23.985], [0.71, 0.929, 23.987], [4.816, 2.678, 23.564], [4.902, 7.886, 20.008], [0.714, 4.425, 23.985], [7.66, 4.404, 20.299], [3.523, 7.928, 23.928], [3.805, 9.67, 19.864], [10.064, 2.678, 23.562], [6.329, 8.017, 18.462], [6.29, 4.286, 16.448], [6.332, 0.903, 18.562], [6.29, 9.676, 22.166], [8.813, 6.179, 21.977], [4.929, 6.252, 15.728], [1.855, 5.086, 13.657], [0.788, 8.438, 14.775], [4.701, 2.612, 15.992], [1.763, 3.76, 15.087], [4.932, 0.99, 20.092], [3.359, 7.255, 13.939], [0.823, 0.417, 14.832], [0.778, 4.554, 16.589], [5.696, 2.665, 14.255], [2.408, 9.709, 18.329], [8.571, 2.829, 15.843], [7.125, 9.9, 15.392], [1.099, 0.934, 18.823], [8.125, 6.486, 13.303], [1.609, 0.411, 12.838], [2.848, 1.906, 15.401], [7.607, 6.188, 18.336], [10.401, 7.428, 17.054], [0.117, 2.572, 14.819], [5.05, 6.238, 18.114], [7.677, 2.723, 18.275]]}, "structure_after_r2SCAN": {"cell_angstrom": [10.5, 10.5, 29.0], "elements": "Si Si O O Si O O Si O Si Si Si O O O O Si Si O O O O Si O O O O O Si O Si O O O O O Si O Si O Si O O O O O O O O O Si O Si Si Si Si O Si O O O O O Si Si O O O O O O Si O O O O O O Hf O O O O O Hf O O Hf O Hf O O Hf O O O Hf Hf O Hf Hf O O Hf O O O O Hf Hf O Hf Hf Hf O O O O Hf O O O O O O O Hf O Hf Hf O O Hf O O O O Hf Hf Hf O Hf O O La O O Zr Zr O O La O O O La Zr Zr La O O O O O O O", "tags": "1001111011100101110100101010010110101001110001111110100011100001001110101122122121122222211111211212222112122221212111122211111121222121212111221111111111111111111111", "positions_angstrom": [[6.482, 3.536, 13.097], [10.06, 7.42, 6.11], [2.42, 7.739, 7.248], [3.234, 8.087, 9.583], [9.649, 8.015, 15.414], [0.652, 3.373, 9.316], [6.312, 5.743, 9.884], [6.4, 3.985, 6.656], [7.572, 4.509, 13.817], [2.457, 1.357, 11.812], [5.129, 10.458, 12.184], [7.18, 6.887, 5.803], [9.618, 8.591, 7.161], [4.044, 1.181, 12.163], [2.889, 2.609, 8.172], [0.824, 9.32, 9.568], [0.586, 3.361, 10.942], [7.638, 4.963, 9.319], [6.654, 5.325, 5.713], [0.066, 4.84, 11.26], [2.307, 5.9, 5.452], [6.117, 7.909, 5.073], [5.037, 5.229, 10.786], [0.992, 3.598, 6.646], [4.158, 4.296, 9.807], [8.722, 7.001, 5.244], [0.862, 6.754, 9.662], [6.251, 1.048, 8.22], [8.091, 9.01, 7.526], [5.642, 4.361, 11.997], [3.432, 8.661, 8.098], [2.207, 0.87, 10.297], [8.215, 8.64, 14.949], [0.709, 1.144, 8.093], [7.972, 3.808, 10.381], [4.889, 4.062, 7.225], [10.118, 6.194, 10.51], [2.571, 5.163, 7.926], [4.986, 8.916, 5.698], [7.34, 2.333, 12.379], [1.579, 0.135, 9.026], [8.128, 1.234, 10.068], [0.806, 8.001, 5.205], [0.138, 6.085, 6.87], [6.625, 2.439, 6.075], [4.36, 9.039, 12.075], [5.947, 0.042, 10.761], [9.763, 7.13, 11.803], [9.907, 2.376, 11.501], [8.872, 6.001, 9.476], [1.688, 8.055, 10.148], [2.778, 10.134, 8.091], [8.342, 2.425, 11.107], [1.266, 2.675, 7.981], [3.678, 4.028, 8.292], [6.469, 0.862, 6.595], [4.199, 6.434, 11.452], [4.245, 7.548, 12.66], [6.024, 10.425, 13.546], [7.447, 4.266, 7.855], [7.717, 10.283, 6.539], [4.834, 8.659, 7.304], [3.55, 8.438, 5.011], [6.935, 0.309, 9.524], [1.484, 5.181, 6.701], [7.299, 7.582, 7.289], [1.951, 2.936, 11.721], [7.682, 9.448, 9.024], [8.426, 0.909, 15.465], [5.354, 0.035, 5.67], [1.784, 8.061, 11.73], [2.321, 7.546, 5.633], [9.836, 10.341, 18.267], [5.769, 8.681, 16.381], [2.896, 4.963, 23.861], [5.341, 8.458, 23.909], [7.025, 8.503, 20.21], [5.661, 6.706, 22.097], [6.778, 1.458, 22.377], [1.591, 6.737, 18.361], [2.94, 6.703, 21.9], [9.571, 1.492, 20.17], [1.776, 8.509, 20.231], [8.194, 10.205, 21.9], [6.778, 4.957, 22.383], [8.148, 8.458, 23.858], [2.895, 1.459, 23.852], [1.529, 8.455, 22.378], [5.336, 1.453, 23.902], [0.646, 4.819, 18.394], [5.799, 1.384, 16.401], [4.513, 3.101, 18.056], [8.412, 10.212, 19.746], [7.112, 10.206, 18.214], [8.142, 1.46, 23.853], [3.278, 4.737, 15.736], [0.55, 8.594, 18.487], [9.442, 6.706, 23.486], [9.537, 8.314, 19.781], [1.529, 4.957, 22.383], [4.194, 10.204, 23.48], [5.66, 3.208, 22.094], [0.414, 10.206, 22.099], [5.801, 4.952, 18.42], [1.815, 3.128, 18.305], [5.34, 4.953, 23.912], [9.763, 3.037, 18.137], [8.188, 3.211, 21.9], [4.192, 6.704, 23.488], [1.526, 1.458, 22.381], [2.939, 3.214, 21.902], [8.253, 6.729, 19.836], [6.781, 8.455, 22.382], [3.217, 3.2, 19.781], [0.41, 6.705, 22.091], [7.07, 1.453, 20.177], [4.312, 4.942, 19.864], [9.503, 5.159, 19.525], [8.421, 3.218, 19.756], [8.146, 4.963, 23.858], [2.942, 10.203, 21.896], [0.409, 3.206, 22.091], [1.815, 1.432, 20.28], [4.575, 10.216, 18.296], [1.806, 4.916, 20.223], [9.723, 6.643, 14.525], [1.017, 7.219, 13.331], [5.614, 7.188, 13.496], [9.441, 10.205, 23.488], [3.125, 6.697, 19.737], [0.091, 8.454, 23.908], [0.085, 1.458, 23.91], [4.191, 3.206, 23.487], [4.285, 8.393, 19.951], [0.089, 4.954, 23.908], [7.052, 4.922, 20.232], [2.898, 8.457, 23.851], [3.201, 10.183, 19.781], [9.44, 3.206, 23.485], [5.745, 8.499, 18.433], [5.864, 4.737, 16.408], [5.758, 1.381, 18.504], [5.665, 10.204, 22.089], [8.188, 6.708, 21.9], [4.595, 6.66, 15.649], [1.425, 5.35, 13.55], [0.46, 8.76, 14.711], [4.378, 3.021, 15.88], [1.413, 4.109, 15.051], [4.325, 1.487, 20.024], [3.098, 7.427, 13.826], [0.574, 0.736, 14.78], [0.408, 5.007, 16.486], [5.509, 2.949, 14.217], [1.82, 10.234, 18.228], [8.233, 3.145, 15.891], [6.794, 10.252, 15.413], [0.498, 1.454, 18.745], [7.866, 6.73, 13.175], [1.558, 0.574, 12.867], [2.547, 2.273, 15.348], [7.033, 6.688, 18.276], [9.919, 7.873, 16.981], [-0.193, 2.853, 14.864], [4.484, 6.719, 18.068], [7.105, 3.201, 18.251]]}, "run_times": ["melt and quench of 2 cells with the learned potential PET-MAD, 64 runs (166 atoms): 2,901 to 5,282 s each on 4 vCPUs (AMD EPYC, Intel Xeon).", "r²SCAN relaxation, 128 runs (166 atoms): 140 to 1,942 s each on 16 vCPUs (AMD EPYC, Intel Xeon).", "HSE06 single point, 4 runs (166 atoms): 425 to 568 s each on 16 vCPUs (AMD EPYC)."]}